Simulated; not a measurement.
{"formula": "CeTe3", "space_group": "Cmcm", "property": "sound speeds, the Debye temperature, and rough estimates of the thermal conductivity", "method": {"name": "Christoffel's equation for sound, starting from the crystal as relaxed in LDA", "program": "dft", "run_in": "LDA", "by_quantity": ["Debye temperature, longitudinal speed of sound, transverse speed of sound: LDA, from the elastic constants"], "in_general": "The elastic constants, from strained cells in the ground state's own method, give the speeds and the Debye temperature. Cahill's model gives the conductivity of a glass, and Slack's formula a rough one for the crystal, with no scattering calculated and the anharmonicity guessed from Poisson's ratio. In our test on 51 measured crystals, with r²SCAN's elastic constants, Slack's was typically off by a factor of 2.6, either way. The ground state's own program gives the stresses. Our own scripts fit the elastic constants to them, and apply the published formulas.", "caveats": ["LDA has no long-range dispersion forces, so any speed that rests on contacts between neutral layers, chains or molecules is unsure.", "The ground state's runs didn't search the filling of the open d or f shell, so a state of lower energy, perhaps with a gap, may have been missed."]}, "notes": ["LDA has no long-range dispersion forces, so any speed that rests on contacts between neutral layers, chains or molecules is unsure."], "caution": "Some of these results are doubtful; see the notes after them.", "structure": {"cell": {"a": 4.329, "b": 24.778, "c": 4.329}, "sites": [["Ce", "4c", 0, 0.1674, 0.25], ["Te", "4c", 0, 0.2969, 0.25], ["Te", "4c", 0, 0.5714, 0.25], ["Te", "4c", 0, 0.9289, 0.25]], "relaxed_in": "LDA", "starting_structure": "a calculated one from the Materials Project"}, "values": {"longitudinal_sound_speed_of_a_polycrystal_in_km/s": 3.28, "shear_sound_speed_of_a_polycrystal_in_km/s": 1.84, "Debye_mean_of_the_sound_speeds_in_km/s": 1.97, "highest_sound_speed_in_any_direction_in_km/s": 4.36, "lowest_sound_speed_in_any_direction_in_km/s": 1.51, "acoustic_impedance_of_a_polycrystal_in_MRayl": 24.5, "Debye_temperature_from_the_elastic_constants_in_K": 191, "least_lattice_thermal_conductivity_at_300_K_by_Cahill's_model_in_W/(m_K)": 0.4, "lattice_thermal_conductivity_at_300_K_by_Slack's_formula_in_W/(m_K)": null}, "notes_on_the_results": {"notes": ["Sound, from the elastic constants by the DFT code's LDA: in a polycrystal 3.28 km/s lengthwise and 1.84 in shear, from a bulk modulus of 46.5 GPa, a shear modulus of 25.4 GPa and a density of 7.48 g/cm³. Its acoustic impedance is 24.5 MRayl.", "The three waves' speeds in km/s are 3.76, 2.71 and 1.51 along a; 2.67, 1.51 and 1.51 along b; 3.75, 2.71 and 1.51 along c. Over all directions they range from 1.51 to 4.36.", "Debye temperature: 191 K, from a mean speed of 1.97 km/s, which is over the single crystal's directions and weights the slowest waves most.", "Cahill's model gives 0.40 W/(m K) at 300 K for the conductivity that its lattice would have as a glass, which is roughly the least that it could have.", "In LDA it is a metal, whose electrons carry and scatter heat, so Slack's estimate is left out.", "The constants are rough, as the moments change abruptly under strain.", "A strain moves atoms by up to 0.08 Å, so a constant may depend on the strain's size."], "on_the_method": {"caveats": ["The constants are rough, as the moments change abruptly under strain."]}}, "run_times": {"this_calculation": ["LDA relaxation in a fixed cell for the elastic constants, 7 runs (16 atoms, 507 k-points, spin-polarised): from 3.2 min (4 steps) to 10 min (6 steps) on 16 vCPUs, summing to 45 min.", "LDA single point for the elastic constants (16 atoms, 507 k-points, spin-polarised): 3.5 min on 16 vCPUs (Intel Xeon).", "Together these used 13 vCPU-hours."]}}